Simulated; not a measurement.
{"formula": "TaNbMn2", "space_group": "P4/mmm", "property": "electron–phonon coupling and superconductivity", "method": {"name": "Harmonic phonons and their coupling to the electrons by linear response in r²SCAN, without spin–orbit coupling, and then the isotropic Eliashberg equations, with an assumed μ* of 0.13, the conventional value (arXiv:cond-mat/9604124), which we take at the phonons' root mean square energy", "program": "dft", "known_error": "In our tests on 39 superconductors it gave 0.3 to 5.5 times the measured transition temperature, and typically 1.3 times, on 20 its λ was typically 1.5 times the value inferred from experiment, and a few metals that hardly superconduct, or don't, got transitions of up to 12 K."}, "notes": ["The mesh of phonons stands for a supercell 12 Å wide. The electrons' smearing of 0.4 eV, with which the phonons were calculated, can hide a weak charge-density wave. For the sums over the Fermi surface, the phonons and their coupling were interpolated onto a much denser mesh.", "Spin–orbit coupling is left out, which may matter with Ta.", "A transition temperature of zero means that none was found down to 0.1 K."], "caution": "Some of these results are doubtful; see the notes after them.", "values": {"electron_phonon_coupling_lambda": 0.13, "lambda_by_the_element_that_moves": {"Ta": 0.03, "Nb": 0.03, "Mn": 0.07}, "three_lowest_branches_share_of_lambda_percent": 26, "most_strongly_coupled_share_of_the_zone_that_gives_half_of_lambda_percent": 28, "superconducting_temperature_K": 0.0, "superconducting_temperature_at_other_mu_star_K": {"0.10": 0, "0.16": 0}, "superconducting_temperature_anisotropic_K": 0.0, "sommerfeld_coefficient_with_phonon_enhancement_mJ_per_K2_per_mol_of_formula_units": 2.7, "states_of_both_spins_at_fermi_level_per_eV_per_atom": 0.26, "plasma_energy_eV": 4.9, "root_mean_square_fermi_speed_1e6_m_per_s": 0.71, "coupling_weighted_logarithmic_mean_phonon_energy_meV": 25, "coupling_weighted_root_mean_square_phonon_energy_meV": 29, "lambda_times_mean_square_phonon_energy_meV2": 110, "phonon_energy_below_which_half_of_lambda_lies_meV": 30, "highest_phonon_energy_meV": 38}, "structure": {"cell": {"a": 3.047, "c": 6.098}, "sites": [["Ta", "1a", 0, 0, 0], ["Nb", "1b", 0, 0, 0.5], ["Mn", "2h", 0.5, 0.5, 0.2495]], "relaxed_in": "r²SCAN", "starting_structure": "a calculated one from the Alexandria database"}, "ground_state": {"method": "r²SCAN", "program": "dft", "energy_above_hull_meV_per_atom": 32, "magnetic_order": "none"}, "notes_on_the_results": {"notes": ["The density of states is averaged over much less than 0.1 eV, and a mean over that range differs from it.", "With an eighth of the points on the mesh for the Fermi surface, λ comes out within 1%. The full mesh's density of states is within 3% of the converged one. The phonons' own mesh wasn't refined."]}, "run_times": {"this_property": ["r²SCAN single point (4 atoms, 192 k-points): 5 s on 4 vCPUs (Intel Xeon).", "r²SCAN relaxation (4 atoms, 648 k-points, 4 steps): 12 s on 4 vCPUs (Intel Xeon).", "r²SCAN relaxation (4 atoms, 3,584 k-points, 3 steps): 25 s on 16 vCPUs (Intel Xeon).", "r²SCAN DFPT electron–phonon coupling with its ground state, Boltzmann resistivity and Eliashberg equations (4 atoms, 864 k-points, 32-point q-mesh, 10,976-point fine k- and q-mesh): 4.5 min on 60 vCPUs (Intel Xeon).", "Together these used 4.7 vCPU-hours."]}}